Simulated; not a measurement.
{"material": "Au(001) on Pd₂Si(11−21) (Fe₂P structure)", "family": "metal films on silicides and a germanide", "design": {"metal": "Au(001)", "substrate": "Pd2Si(11-21)"}, "interface": "Au(001) on Pd₂Si(11−21) (Fe₂P structure)", "metal_structure": "fcc", "model": "A clean film on a clean face, at 0 K. It is strained to a common cell with at least six of its atoms to a layer, and never to a smaller one or a multiple of that, even where the two lattices match, so it usually meets the face at many different sites. The work of adhesion is the work to part them, or twice the metal's surface energy if that is less. The contact angle follows from it by the Young–Dupré equation.", "method": "r²SCAN+rVV10 with PAW at 450 eV, in the DFT code. The learned potential PET-MAD searched for the face's reconstruction and the film's placing, and DFT relaxed the lowest that it found, with the ceramic's lower half held and the film's outer layers rigid. There is no dipole correction. Each material's crystal and surface energy, and an insulator's band edges, were calculated once beforehand, and aren't among this design's timed runs.", "check_against_measurements": {"summary": "No measurement of wetting was found for these crystals, so the values are unchecked. On insulating oxides and halides, the same method's changes were 0.73 J/m² off, against 0.84 for predicting none.", "properties": {}}, "warnings": ["To fit the cell, the film is strained by over 7% in one direction, far more than a thick film would hold. The work to part is that strained film's, while the metal's surface energy, which sets the contact angle and caps the work of adhesion, is the unstrained one."], "work_of_adhesion_J_per_m2": 2.61, "work_to_part_J_per_m2": 2.61, "work_to_part_before_sides_relax_J_per_m2": 2.79, "work_to_part_by_PET_MAD_J_per_m2": 2.0, "contact_angle_degrees": 29, "metal_surface_energy_J_per_m2": 1.39, "ceramic_surface_energy_mean_of_both_faces_J_per_m2": 1.76, "first_layer_above_highest_ceramic_atom_angstrom": 1.83, "first_layer_to_nearest_ceramic_atom": {"Au–Si": {"least_angstrom": 2.4, "mean_angstrom": 2.79}, "Au–Pd": {"least_angstrom": 2.69, "mean_angstrom": 2.8}}, "in_the_top_angstrom_of_a_cell_of_the_bare_face": "3 Si and 6 Pd", "area_angstrom2": 106.2, "film_principal_strains": [0.0506, -0.0747], "angle_as_laid_between_film_shortest_in_plane_bond_and_face_shortest_repeat_degrees": 24.5, "k_mesh": [3, 2, 1], "crystals": ["Pd₂Si is indexed in P-62m, with a = 6.460 Å, c = 3.479 Å, as DFT relaxed it. It started from the Crystallography Open Database's entry 9017376, which PET-MAD relaxed first."], "structure_relaxed_by_PET_MAD": {"cell_angstrom": [[-6.143, -7.239, 0.0], [8.532, -7.239, 0.0], [0.0, 0.0, 27.513]], "elements": ["Si", "Si", "Pd", "Pd", "Pd", "Pd", "Pd", "Pd", "Pd", "Pd", "Pd", "Pd", "Pd", "Pd", "Si", "Si", "Si", "Si", "Si", "Si", "Pd", "Pd", "Pd", "Pd", "Pd", "Pd", "Pd", "Pd", "Pd", "Pd", "Pd", "Pd", "Si", "Si", "Si", "Si", "Si", "Si", "Pd", "Pd", "Pd", "Pd", "Pd", "Pd", "Pd", "Pd", "Pd", "Pd", "Pd", "Pd", "Si", "Si", "Si", "Si", "Si", "Si", "Pd", "Pd", "Pd", "Pd", "Pd", "Pd", "Pd", "Pd", "Pd", "Pd", "Pd", "Pd", "Si", "Si", "Si", "Si", "Au", "Au", "Au", "Au", "Au", "Au", "Au", "Au", "Au", "Au", "Au", "Au", "Au", "Au", "Au", "Au", "Au", "Au", "Au", "Au", "Au", "Au", "Au", "Au", "Au", "Au", "Au", "Au", "Au", "Au", "Au", "Au", "Au", "Au", "Au", "Au", "Au", "Au", "Au", "Au", "Au", "Au", "Au", "Au", "Au", "Au", "Au", "Au", "Au", "Au", "Au", "Au"], "positions_angstrom": [[-1.521, -1.811, 5.525], [-0.327, -9.05, 5.525], [-0.013, -0.024, 5.5], [1.182, -7.264, 5.5], [4.132, -12.404, 5.972], [2.937, -5.165, 5.972], [4.693, -9.538, 5.963], [-2.645, -9.538, 5.963], [-1.629, -4.176, 5.966], [-0.435, -11.416, 5.966], [-1.396, -6.992, 6.527], [5.941, -6.992, 6.527], [1.877, -9.752, 6.533], [0.682, -2.513, 6.533], [0.464, -5.203, 6.469], [1.658, -12.442, 6.469], [3.345, -7.63, 6.421], [-3.992, -7.63, 6.421], [-3.29, -3.886, 7.716], [4.047, -3.886, 7.716], [-1.73, -2.042, 7.933], [-0.535, -9.281, 7.933], [2.422, -14.372, 8.315], [1.227, -7.132, 8.315], [2.915, -11.584, 8.343], [1.72, -4.345, 8.343], [-3.389, -6.259, 8.31], [3.948, -6.259, 8.31], [-1.059, -4.653, 8.727], [0.136, -11.892, 8.727], [4.114, -9.042, 8.727], [-3.224, -9.042, 8.727], [6.058, -7.273, 8.978], [-1.279, -7.273, 8.978], [0.37, -2.446, 8.978], [1.565, -9.686, 8.978], [-5.014, -5.824, 10.184], [2.332, -5.837, 10.16], [-3.402, -3.984, 10.195], [3.946, -3.998, 10.183], [-1.527, -1.961, 10.75], [-0.3, -9.254, 10.785], [0.019, -6.39, 10.758], [7.361, -6.376, 10.788], [2.287, -8.208, 10.699], [1.092, -0.955, 10.682], [2.362, -11.043, 11.164], [1.176, -3.804, 11.146], [-2.759, -6.602, 11.025], [4.594, -6.629, 11.018], [4.466, -9.144, 11.25], [-2.84, -9.143, 11.227], [-1.296, -4.399, 11.378], [-0.125, -11.674, 11.475], [-0.418, -0.672, 12.712], [0.763, -7.899, 12.699], [-4.957, -6.032, 12.725], [2.383, -6.027, 12.64], [5.065, -10.907, 12.971], [3.913, -3.719, 12.934], [5.756, -8.205, 13.089], [-1.623, -8.133, 13.092], [-0.675, -3.0, 13.297], [0.498, -10.193, 13.381], [2.977, -8.82, 13.288], [-4.328, -8.909, 13.193], [-0.266, -5.735, 13.384], [0.875, -12.981, 13.445], [2.687, -11.206, 13.732], [1.534, -3.998, 13.769], [-2.634, -5.908, 13.431], [4.639, -6.117, 13.507], [-2.117, -17.344, 15.565], [-1.12, -14.586, 15.67], [0.19, -11.666, 15.806], [-4.579, -16.105, 15.739], [0.237, -18.753, 15.398], [1.438, -15.582, 15.396], [2.69, -12.872, 15.642], [2.858, -19.435, 15.906], [3.877, -16.792, 15.81], [-1.11, -21.515, 15.389], [-2.982, -12.543, 15.348], [6.646, -17.146, 15.424], [1.645, -21.936, 15.69], [-3.989, -18.129, 17.862], [-2.747, -15.353, 17.828], [-1.537, -12.592, 17.837], [-0.28, -9.718, 17.831], [-1.554, -19.255, 17.713], [-0.33, -16.531, 17.656], [0.878, -13.758, 17.763], [0.907, -20.271, 17.87], [2.114, -17.501, 17.89], [3.357, -14.739, 17.78], [3.394, -21.414, 17.871], [4.642, -18.586, 17.897], [5.836, -15.78, 17.831], [-2.143, -17.256, 19.963], [-0.909, -14.471, 19.963], [0.324, -11.687, 19.963], [-4.584, -16.142, 19.963], [0.298, -18.369, 19.963], [1.532, -15.585, 19.963], [2.766, -12.8, 19.963], [2.74, -19.483, 19.963], [3.974, -16.699, 19.963], [-0.935, -21.154, 19.963], [-3.351, -13.357, 19.963], [6.415, -17.812, 19.963], [1.506, -22.267, 19.963], [-3.98, -18.091, 22.013], [-2.747, -15.306, 22.013], [-1.513, -12.522, 22.013], [-0.279, -9.738, 22.013], [-1.539, -19.205, 22.013], [-0.305, -16.42, 22.013], [0.928, -13.636, 22.013], [0.902, -20.318, 22.013], [2.136, -17.534, 22.013], [3.37, -14.75, 22.013], [3.344, -21.432, 22.013], [4.578, -18.648, 22.013], [5.811, -15.863, 22.013]]}, "structure_relaxed_by_DFT": {"cell_angstrom": [[-6.143, -7.239, 0.0], [8.532, -7.239, 0.0], [0.0, 0.0, 27.513]], "elements": ["Si", "Si", "Pd", "Pd", "Pd", "Pd", "Pd", "Pd", "Pd", "Pd", "Pd", "Pd", "Pd", "Pd", "Si", "Si", "Si", "Si", "Si", "Si", "Pd", "Pd", "Pd", "Pd", "Pd", "Pd", "Pd", "Pd", "Pd", "Pd", "Pd", "Pd", "Si", "Si", "Si", "Si", "Si", "Si", "Pd", "Pd", "Pd", "Pd", "Pd", "Pd", "Pd", "Pd", "Pd", "Pd", "Pd", "Pd", "Si", "Si", "Si", "Si", "Si", "Si", "Pd", "Pd", "Pd", "Pd", "Pd", "Pd", "Pd", "Pd", "Pd", "Pd", "Pd", "Pd", "Si", "Si", "Si", "Si", "Au", "Au", "Au", "Au", "Au", "Au", "Au", "Au", "Au", "Au", "Au", "Au", "Au", "Au", "Au", "Au", "Au", "Au", "Au", "Au", "Au", "Au", "Au", "Au", "Au", "Au", "Au", "Au", "Au", "Au", "Au", "Au", "Au", "Au", "Au", "Au", "Au", "Au", "Au", "Au", "Au", "Au", "Au", "Au", "Au", "Au", "Au", "Au", "Au", "Au", "Au", "Au"], "positions_angstrom": [[-1.521, -1.811, 5.525], [-0.327, -9.05, 5.525], [-0.013, -0.024, 5.5], [1.182, -7.264, 5.5], [4.132, -12.404, 5.972], [2.937, -5.165, 5.972], [4.693, -9.538, 5.963], [-2.645, -9.538, 5.963], [-1.629, -4.176, 5.966], [-0.435, -11.416, 5.966], [-1.396, -6.992, 6.527], [5.941, -6.992, 6.527], [1.877, -9.752, 6.533], [0.682, -2.513, 6.533], [0.464, -5.203, 6.469], [1.658, -12.442, 6.469], [3.345, -7.63, 6.421], [-3.992, -7.63, 6.421], [-3.29, -3.886, 7.716], [4.047, -3.886, 7.716], [-1.73, -2.042, 7.933], [-0.535, -9.281, 7.933], [2.422, -14.372, 8.315], [1.227, -7.132, 8.315], [2.915, -11.584, 8.343], [1.72, -4.345, 8.343], [-3.389, -6.259, 8.31], [3.948, -6.259, 8.31], [-1.059, -4.653, 8.727], [0.136, -11.892, 8.727], [4.114, -9.042, 8.727], [-3.224, -9.042, 8.727], [6.058, -7.273, 8.978], [-1.279, -7.273, 8.978], [0.37, -2.446, 8.978], [1.565, -9.686, 8.978], [-5.012, -5.824, 10.172], [2.335, -5.839, 10.146], [-3.398, -3.986, 10.188], [3.944, -3.999, 10.174], [-1.509, -1.977, 10.747], [-0.3, -9.257, 10.782], [0.029, -6.385, 10.735], [7.367, -6.37, 10.768], [2.287, -8.206, 10.686], [1.1, -0.946, 10.669], [2.362, -11.044, 11.144], [1.161, -3.801, 11.117], [-2.748, -6.602, 11.018], [4.601, -6.632, 11.008], [4.462, -9.145, 11.224], [-2.844, -9.145, 11.206], [-1.296, -4.403, 11.35], [-0.124, -11.672, 11.444], [-0.417, -0.68, 12.668], [0.759, -7.901, 12.67], [-4.96, -6.03, 12.693], [2.381, -6.012, 12.606], [5.071, -10.875, 12.952], [3.942, -3.712, 12.909], [5.752, -8.201, 13.055], [-1.642, -8.135, 13.071], [-0.682, -3.01, 13.274], [0.51, -10.194, 13.348], [2.976, -8.794, 13.259], [-4.335, -8.905, 13.166], [-0.272, -5.747, 13.341], [0.866, -12.983, 13.41], [2.692, -11.191, 13.68], [1.528, -3.993, 13.713], [-2.632, -5.87, 13.396], [4.637, -6.102, 13.466], [-2.142, -17.315, 15.514], [-1.125, -14.589, 15.6], [0.184, -11.674, 15.738], [-4.608, -16.079, 15.668], [0.227, -18.715, 15.381], [1.472, -15.547, 15.318], [2.69, -12.856, 15.573], [2.841, -19.428, 15.837], [3.905, -16.797, 15.759], [-1.114, -21.497, 15.315], [-3.013, -12.558, 15.297], [6.655, -17.161, 15.379], [1.611, -21.93, 15.637], [-3.991, -18.135, 17.731], [-2.748, -15.365, 17.721], [-1.535, -12.606, 17.733], [-0.283, -9.734, 17.749], [-1.554, -19.247, 17.617], [-0.325, -16.533, 17.55], [0.878, -13.778, 17.645], [0.902, -20.274, 17.769], [2.117, -17.496, 17.776], [3.371, -14.724, 17.675], [3.392, -21.421, 17.759], [4.642, -18.604, 17.797], [5.837, -15.783, 17.723], [-2.134, -17.264, 19.814], [-0.9, -14.479, 19.814], [0.333, -11.695, 19.814], [-4.576, -16.15, 19.814], [0.307, -18.378, 19.814], [1.541, -15.593, 19.814], [2.775, -12.809, 19.814], [2.749, -19.491, 19.814], [3.983, -16.707, 19.814], [-0.926, -21.162, 19.814], [-3.342, -13.366, 19.814], [6.424, -17.821, 19.814], [1.515, -22.276, 19.814], [-3.972, -18.099, 21.864], [-2.738, -15.315, 21.864], [-1.504, -12.53, 21.864], [-0.27, -9.746, 21.864], [-1.53, -19.213, 21.864], [-0.296, -16.428, 21.864], [0.937, -13.644, 21.864], [0.911, -20.327, 21.864], [2.145, -17.542, 21.864], [3.379, -14.758, 21.864], [3.353, -21.44, 21.864], [4.586, -18.656, 21.864], [5.82, -15.872, 21.864]]}, "notes_on_the_results": {"warnings": ["The ceramic's highest atom, from which the height is taken, is one Si that stands 0.26 Å higher than the top of the bare face. It needn't have risen alone."]}, "run_times": ["search of a film's placings with PET-MAD (124 atoms): 84 s on 16 vCPUs (Intel Xeon).", "r²SCAN+rVV10 relaxation of a slab, 5 runs (52 to 124 atoms): 43 to 364 s each on 16 vCPUs (AMD EPYC)."]}